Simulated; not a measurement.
{"formula": "Ac2NpN2Te2", "space_group": "C2/m", "property": "refractive index and optical absorption", "method": {"name": "r²SCAN+rVV10 by independent particles, moved to HSE06's gap, without excitons, local fields, phonons or spin–orbit coupling", "program": "dft", "known_error": "In our test on PbTe, whose gap spin–orbit coupling nearly closes, this method falsely made it a solar cell of 28% efficiency."}, "notes": ["Spin–orbit coupling, which is left out, splits a partly filled f shell, and may change the gap and this spectrum markedly.", "The onsets share the error of HSE06's gap. We have no test on such magnets, and in our tests on four magnetic dioxides of actinides HSE06 missed the measured gap by 0.3 eV on average.", "The remaining notes are on the crystal's structure and ground state.", "A partly filled 5f shell has several states in r²SCAN, and a calculation can end in one that is up to 0.1 eV per atom above the lowest, with another gap and another ranking of the magnetic orders.", "The ground state's moments on neptunium are the spins alone, without the orbital moments that spin–orbit coupling brings. The real moments on neptunium, and their order, may be quite different, or they may vanish.", "r²SCAN puts the filled 5f levels of neptunium too high and the empty ones too low, so the real gap may be much wider than r²SCAN's.", "The ground state's two gaps alone don't show whether spin–orbit coupling has inverted the bands.", "With spin–orbit coupling a gap in r²SCAN+rVV10 is usually too narrow, unless the bands are inverted, so it needn't be nearer the real one than the gap without.", "r²SCAN+rVV10 can choose the wrong magnetic order, or give one to a crystal that really has none."], "caution": "Some of these results are doubtful; see the notes after them.", "values": {"refractive_index_at_long_wavelengths": 3.0, "electronic_permittivity": 9.1, "refractive_index_at_589_nm": 2.5, "refractive_index_at_589_nm_by_polarisation": {"along b": 1.82, "at 12° from a": 2.77, "at 20° from c": 2.9}, "birefringence_at_long_wavelengths": 0.746, "birefringence_at_589_nm": 1.08, "abbe_number": null, "onset_of_direct_absorption_at_1_per_μm_eV": 0.97, "onset_above_band_gap_eV": 0.0, "onset_of_direct_absorption_at_10_per_μm_eV": 1.15, "direct_absorption_at_589_nm_per_μm": 6.9, "efficiency_of_an_ideal_solar_cell_0.5_μm_thick_by_direct_absorption_percent": 30.9}, "structure": {"cell": {"a": 12.685, "b": 4.269, "c": 8.024, "beta": 121.89}, "sites": [["Ac", "4i", 0.1949, 0, 0.759], ["Np", "2a", 0, 0, 0], ["N", "4i", 0.1819, 0, 0.0692], ["Te", "4i", 0.4347, 0, 0.667]], "relaxed_in": "r²SCAN+rVV10", "starting_structure": "a calculated one from the Alexandria database"}, "ground_state": {"method": "r²SCAN+rVV10", "program": "dft", "energy_above_hull_meV_per_atom": 0, "magnetic_order": "antiferromagnetic", "kind_of_order_is_decided_in_this_method": false}, "notes_on_the_results": {"notes": ["Spin–orbit coupling takes much of r²SCAN+rVV10's gap, so this spectrum, which lacks it, may be far from the real one.", "Every transition is moved up by 0.72 eV, which makes the least direct gap 0.97 eV, as in HSE06. That is also its band gap.", "The transition across r²SCAN+rVV10's least direct gap is weak: its Kane energy 2|p|²/m is 0.85 eV, as a mean over polarisations. The first transition at that point whose mean Kane energy is 1 eV or more lies 2.04 eV higher.", "Some polarisation reaches 1 per μm at 0.97 eV, and at 1.67 eV all of them do, a spread of 0.70 eV. The first polarisation lies along b and the last at 19° from c, 90° apart.", "Up to 8 eV, the mean ε₂, smoothed by 0.1 eV, has peaks of 7.0 at 1.2 eV, 2.1 at 2.0 eV and 12 at 6.3 eV.", "Light of 589 nm lies above the direct gap, so the index there is the real part of a complex one, which we haven't tested and which can change fast with the wavelength. The mean index doesn't rise from 656 nm to 486, where it is 2.84 and 2.84, so it has no Abbe number.", "The mean indices, the absorption, its onsets and the efficiency are from n and k averaged over the three principal polarisations, whose permittivities are the eigenvalues of the complex tensor. The electronic permittivity is the mean of those eigenvalues in the static limit, and so needn't be the mean index squared. At 589 nm the three polarisations have indices of 1.82, 2.77 and 2.90, and coefficients 4πk/λ of 11, 4.9 and 4.8 per μm. The onsets that are given for single polarisations are for linear ones, which needn't be these. Where the polarisations differ much, a real film or powder can be far from their mean, depending on its grains' size and orientation.", "Sunlight (AM1.5G) offers 50.0 mA/cm² above the band gap of 0.97 eV, of which a film 500 nm thick on a mirror, with no reflection at its front, absorbs 49.5. With only the radiative loss of a perfect absorber with that gap, a film's efficiency would be 30.9%. That is as uncertain as the absorption near the edge.", "The shift exceeds the gap that it corrects, so the strength of the absorption near the edge is uncertain. Where that absorption is strong, the index is uncertain too, even at long wavelengths. In a magnet one shift for all transitions is crude, and those within an ion's own shell, which colour many such crystals, are missing. With Np, spin–orbit coupling could lower the edge by anything from almost nothing to about 1.2 eV, and no value from this spectrum is corrected for that. If p, d or f levels of Np and Te form a band edge, spin–orbit coupling mixes them, which can brighten a weak or forbidden transition, though not one that parity forbids, and can shrink the spread between polarisations. r²SCAN+rVV10 misplaces the f levels of Np, so the transitions from or to them are unreliable."]}, "run_times": {"this_property": ["HSE06 single point with band energies, 3 runs (14 atoms, 15 k-points, bands at 5 k-points, spin-polarised): 4.5 to 7.1 min each on 32 vCPUs (AMD EPYC), summing to 18 min.", "PBEsol+U single point, 2 runs (14 atoms, 12 k-points, spin-polarised): 18 to 20 s each on 4 vCPUs (AMD EPYC).", "PBEsol+U search for the lowest filling of the orbitals (14 atoms, 12 k-points, spin-polarised, light settings): 24 s on 4 vCPUs (AMD EPYC).", "r²SCAN+rVV10 single point with independent-particle optics, 2 runs (14 atoms, 288 k-points, spin-polarised): 4.0 min (1 k-point for the optics, 91 empty bands) and 2.1 h (139 empty bands, k·p interpolation between the k-points) on 16 vCPUs.", "Together these used 44 vCPU-hours."]}}